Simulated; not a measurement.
{"series": "one dangling bond's passivants (at H113, a dangling bond on Si, backed by three O) in a stack of SiO₂ on strained Si₀.₇₅Ge₀.₂₅(001), by the passivant", "what_changes": "the passivant", "about": "These values are gathered from the members' own records, and the series may have further members that aren't given here. A pair of members is compared in the methods that have both. The methods disagree on it if two put it in opposite orders, each by more than any stated margin, and it's otherwise too close to tell if one is within that margin. Signs are counted likewise. A percentage is null where the mean size is within the margin. Agreement between methods doesn't show that they're right.", "quantities": [{"quantity": "the energy that passivation takes up, in eV, with atoms exchanged with their elements and the Fermi level at mid-gap in Si₀.₇₅Ge₀.₂₅", "methods_and_checks": ["Plane-wave PAW DFT, with waves that fade out about a cutoff of 510 eV and end at 561, the one k-point (¼, ¼, ¼) and 0.01 eV of Gaussian smearing. The meta-GGA r²SCAN and the screened hybrid HSE06 each relaxed all the atoms, at a fixed lattice. The learned potential PET-MAD proposed the forms. Each defect is in its lowest held charge, and a group such as OH is whole unless a note says otherwise. A layer's band edges are calculated apart, in the same functional on a k-mesh, and lined up by the potential at its inner atoms. They are the bulk material's, and lack a thin layer's confinement, though a monolayer's are those of the lone sheet. A crystal's have r²SCAN's shift from spin–orbit coupling, which nothing else has, and a glass's lie in the tails of its bands. Against 10 measured activation energies of H₂'s reaction with dangling bonds and of the H's loss, with zero-point terms, HSE06 was 0.35 eV off on average (16% of their size). That missed our marks, but beat predicting no change between like cases. The others' mean misses were: HISS 0.36 eV (17%), r²SCAN 0.39 eV (18%). At the Si and Ge of a channel, its barriers counted from H₂ in the gas were on average 0.33 eV too low (21%), and its energies to free an H atom 0.48 eV too high (18%). Some of the measured barriers count from H₂ dissolved in the oxide, which could move that first error by 0.1 eV (6%) either way. Those are all in Si, SiGe, SiC or SiO₂, and no other material's, passivant's or step's energy was checked. r²SCAN's anharmonic X–H stretches were on average 2.6% from 12 measured ones, some of them on free surfaces. That failed our check, as it did no better between like cases than predicting no change. Against 10 measured levels of dangling bonds at Si and SiC under SiO₂, HSE06 was 0.58 eV off on average (28% of the gap). That failed our check, as it did no better between like cases than predicting no change. On Si its +1/0 levels were on average 0.31 eV too low (28%), and its 0/−1 levels 0.13 eV too high (12%). On SiC those of a C adatom over a second-layer C, which may not be the measured centre, were 2.01 eV too high (62%). Against 46 measured levels of main-group defects in bulk crystals, placed in the middle of such stacks' channels, HSE06 gave a value for 43, and was 0.13 eV off on average (7% of the gap). That missed our marks, but beat predicting no change between like cases. Against 24 measured levels of transition metals placed likewise, HSE06 was 0.18 eV off on average (13% of the gap). That passed our check. Against 9 measured levels in insulators, which are less surely assigned, HSE06 gave a value for 7, and was 0.54 eV off on average (8% of the insulator's calculated gap), mostly too low. That missed our marks, but beat predicting no change between like cases. Against 36 measured valence offsets at insulators, HSE06 was 0.73 eV off on average (36% of their size), mostly too low. That missed our marks, but beat predicting no change between like cases. HSE06's isotropic hyperfine couplings were a median of 22% from 9 measured ones. That missed our marks, but beat predicting no change between like cases. On SiO₂ on strained Si₀.₇₅Ge₀.₂₅(001): The disorder of so small a cell leaves a built-in field of about 0.5 V/nm in the film, in HSE06, which shifts its levels with depth. The alloy's order has two planes of pure Si and two of half Ge in turn, which a trend with depth will follow. The three planes beside interface 2 have no Ge."], "members": [{"member": "Al in place of the Si", "note": "Bare: In r²SCAN the search found a lower electronic state for charge −1, whose energy is given without a relaxation of its own. Bare: In charge 0 the atoms ended in different forms in HSE06 and r²SCAN, so part of their difference is one of structure.", "HSE06": -2.11, "HISS": -2.26, "r²SCAN": -2.08}, {"member": "As in place of the Si", "note": "Bare: In r²SCAN the search found a lower electronic state for charge −1, whose energy is given without a relaxation of its own. Bare: In charge 0 the atoms ended in different forms in HSE06 and r²SCAN, so part of their difference is one of structure.", "HSE06": 1.78, "HISS": 1.99, "r²SCAN": 1.96}, {"member": "B in place of the Si", "note": "Bare: In r²SCAN the search found a lower electronic state for charge −1, whose energy is given without a relaxation of its own. Bare: In charge 0 the atoms ended in different forms in HSE06 and r²SCAN, so part of their difference is one of structure.", "HSE06": -1.12, "HISS": -0.99, "r²SCAN": -0.96}, {"member": "Br", "note": "The stack was built round an H atom at this site, so a larger passivant may have less room than one that was there as the insulator grew. Bare: In r²SCAN the search found a lower electronic state for charge −1, whose energy is given without a relaxation of its own. Bare: In charge 0 the atoms ended in different forms in HSE06 and r²SCAN, so part of their difference is one of structure.", "HSE06": -3.06, "HISS": -3.16, "r²SCAN": -3.18}, {"member": "Cl", "note": "The stack was built round an H atom at this site, so a larger passivant may have less room than one that was there as the insulator grew. Bare: In r²SCAN the search found a lower electronic state for charge −1, whose energy is given without a relaxation of its own. Bare: In charge 0 the atoms ended in different forms in HSE06 and r²SCAN, so part of their difference is one of structure.", "HSE06": -3.61, "HISS": -3.74, "r²SCAN": -3.71}, {"member": "F", "note": "The stack was built round an H atom at this site, so a larger passivant may have less room than one that was there as the insulator grew. Bare: In r²SCAN the search found a lower electronic state for charge −1, whose energy is given without a relaxation of its own. Bare: In charge 0 the atoms ended in different forms in HSE06 and r²SCAN, so part of their difference is one of structure.", "HSE06": -6.17, "HISS": -6.44, "r²SCAN": -6.18}, {"member": "H", "note": "Bare: In r²SCAN the search found a lower electronic state for charge −1, whose energy is given without a relaxation of its own. Bare: In charge 0 the atoms ended in different forms in HSE06 and r²SCAN, so part of their difference is one of structure.", "HSE06": -1.97, "HISS": -2.04, "r²SCAN": -1.88}, {"member": "NH₂", "note": "The stack was built round an H atom at this site, so a larger passivant may have less room than one that was there as the insulator grew. Bare: In r²SCAN the search found a lower electronic state for charge −1, whose energy is given without a relaxation of its own. Bare: In charge 0 the atoms ended in different forms in HSE06 and r²SCAN, so part of their difference is one of structure.", "HSE06": -3.49, "HISS": -3.73, "r²SCAN": -3.46}, {"member": "O", "note": "At mid-gap HSE06 has the charge 0 when bare, and −1 with the passivant. The stack was built round an H atom at this site, so a larger passivant may have less room than one that was there as the insulator grew. In HSE06 the passivant isn't only a cap, as it also bonds to other atoms: in charge −1, Si121. Such a charge's energies aren't those of one bond. Bare: In r²SCAN the search found a lower electronic state for charge −1, whose energy is given without a relaxation of its own. Bare: In charge 0 the atoms ended in different forms in HSE06 and r²SCAN, so part of their difference is one of structure.", "HSE06": -3.23, "HISS": -3.28, "r²SCAN": -3.43}, {"member": "OH", "note": "The stack was built round an H atom at this site, so a larger passivant may have less room than one that was there as the insulator grew. Bare: In r²SCAN the search found a lower electronic state for charge −1, whose energy is given without a relaxation of its own. Bare: In charge 0 the atoms ended in different forms in HSE06 and r²SCAN, so part of their difference is one of structure.", "HSE06": -5.47, "HISS": -5.75, "r²SCAN": -5.45}, {"member": "P in place of the Si", "note": "Bare: In r²SCAN the search found a lower electronic state for charge −1, whose energy is given without a relaxation of its own. Bare: In charge 0 the atoms ended in different forms in HSE06 and r²SCAN, so part of their difference is one of structure.", "HSE06": 0.85, "HISS": 1.01, "r²SCAN": 1.07}, {"member": "S", "note": "At mid-gap HSE06 has the charge 0 when bare, and −1 with the passivant. The stack was built round an H atom at this site, so a larger passivant may have less room than one that was there as the insulator grew. Bare: In r²SCAN the search found a lower electronic state for charge −1, whose energy is given without a relaxation of its own. Bare: In charge 0 the atoms ended in different forms in HSE06 and r²SCAN, so part of their difference is one of structure.", "HSE06": -1.34, "HISS": -1.36, "r²SCAN": -1.51}, {"member": "SH", "note": "The stack was built round an H atom at this site, so a larger passivant may have less room than one that was there as the insulator grew. Bare: In r²SCAN the search found a lower electronic state for charge −1, whose energy is given without a relaxation of its own. Bare: In charge 0 the atoms ended in different forms in HSE06 and r²SCAN, so part of their difference is one of structure.", "HSE06": -2.64, "HISS": -2.77, "r²SCAN": -2.63}, {"member": "Sb in place of the Si", "note": "Bare: In r²SCAN the search found a lower electronic state for charge −1, whose energy is given without a relaxation of its own. Bare: In charge 0 the atoms ended in different forms in HSE06 and r²SCAN, so part of their difference is one of structure.", "HSE06": 1.47, "HISS": 1.64, "r²SCAN": 1.5}], "agreement": {"margin": 0.05, "all methods": {"on_each_member's_sign": {"agree": 14, "disagree": 0}, "on_each_pair's_order": {"agree": 89, "disagree": 0, "too_close_to_tell": 2}}, "HISS against HSE06": {"on_each_member's_sign": {"agree": 14, "disagree": 0}, "on_each_pair's_order": {"agree": 90, "disagree": 0, "too_close_to_tell": 1}, "mean_difference": -0.055, "mean_absolute_difference_as_percent_of_the_mean_size": 5.5, "mean_absolute_difference_in_changes_between_members_as_percent_of_their_mean_size": 7.0}, "r²SCAN against HSE06": {"on_each_member's_sign": {"agree": 14, "disagree": 0}, "on_each_pair's_order": {"agree": 90, "disagree": 0, "too_close_to_tell": 1}, "mean_difference": 0.0121, "mean_absolute_difference_as_percent_of_the_mean_size": 3.6, "mean_absolute_difference_in_changes_between_members_as_percent_of_their_mean_size": 5.4}}}, {"quantity": "the binding energy against the free atoms or radicals, in eV, with the Fermi level at mid-gap in Si₀.₇₅Ge₀.₂₅", "methods_and_checks": ["Plane-wave PAW DFT, with waves that fade out about a cutoff of 510 eV and end at 561, the one k-point (¼, ¼, ¼) and 0.01 eV of Gaussian smearing. The meta-GGA r²SCAN and the screened hybrid HSE06 each relaxed all the atoms, at a fixed lattice. The learned potential PET-MAD proposed the forms. Each defect is in its lowest held charge, and a group such as OH is whole unless a note says otherwise. A layer's band edges are calculated apart, in the same functional on a k-mesh, and lined up by the potential at its inner atoms. They are the bulk material's, and lack a thin layer's confinement, though a monolayer's are those of the lone sheet. A crystal's have r²SCAN's shift from spin–orbit coupling, which nothing else has, and a glass's lie in the tails of its bands. Against 10 measured activation energies of H₂'s reaction with dangling bonds and of the H's loss, with zero-point terms, HSE06 was 0.35 eV off on average (16% of their size). That missed our marks, but beat predicting no change between like cases. The others' mean misses were: HISS 0.36 eV (17%), r²SCAN 0.39 eV (18%). At the Si and Ge of a channel, its barriers counted from H₂ in the gas were on average 0.33 eV too low (21%), and its energies to free an H atom 0.48 eV too high (18%). Some of the measured barriers count from H₂ dissolved in the oxide, which could move that first error by 0.1 eV (6%) either way. Those are all in Si, SiGe, SiC or SiO₂, and no other material's, passivant's or step's energy was checked. r²SCAN's anharmonic X–H stretches were on average 2.6% from 12 measured ones, some of them on free surfaces. That failed our check, as it did no better between like cases than predicting no change. Against 10 measured levels of dangling bonds at Si and SiC under SiO₂, HSE06 was 0.58 eV off on average (28% of the gap). That failed our check, as it did no better between like cases than predicting no change. On Si its +1/0 levels were on average 0.31 eV too low (28%), and its 0/−1 levels 0.13 eV too high (12%). On SiC those of a C adatom over a second-layer C, which may not be the measured centre, were 2.01 eV too high (62%). Against 46 measured levels of main-group defects in bulk crystals, placed in the middle of such stacks' channels, HSE06 gave a value for 43, and was 0.13 eV off on average (7% of the gap). That missed our marks, but beat predicting no change between like cases. Against 24 measured levels of transition metals placed likewise, HSE06 was 0.18 eV off on average (13% of the gap). That passed our check. Against 9 measured levels in insulators, which are less surely assigned, HSE06 gave a value for 7, and was 0.54 eV off on average (8% of the insulator's calculated gap), mostly too low. That missed our marks, but beat predicting no change between like cases. Against 36 measured valence offsets at insulators, HSE06 was 0.73 eV off on average (36% of their size), mostly too low. That missed our marks, but beat predicting no change between like cases. HSE06's isotropic hyperfine couplings were a median of 22% from 9 measured ones. That missed our marks, but beat predicting no change between like cases. On SiO₂ on strained Si₀.₇₅Ge₀.₂₅(001): The disorder of so small a cell leaves a built-in field of about 0.5 V/nm in the film, in HSE06, which shifts its levels with depth. The alloy's order has two planes of pure Si and two of half Ge in turn, which a trend with depth will follow. The three planes beside interface 2 have no Ge."], "members": [{"member": "Br", "note": "The stack was built round an H atom at this site, so a larger passivant may have less room than one that was there as the insulator grew. Bare: In r²SCAN the search found a lower electronic state for charge −1, whose energy is given without a relaxation of its own. Bare: In charge 0 the atoms ended in different forms in HSE06 and r²SCAN, so part of their difference is one of structure.", "HSE06": 4.19, "HISS": 4.22, "r²SCAN": 4.33}, {"member": "Cl", "note": "The stack was built round an H atom at this site, so a larger passivant may have less room than one that was there as the insulator grew. Bare: In r²SCAN the search found a lower electronic state for charge −1, whose energy is given without a relaxation of its own. Bare: In charge 0 the atoms ended in different forms in HSE06 and r²SCAN, so part of their difference is one of structure.", "HSE06": 4.92, "HISS": 4.95, "r²SCAN": 5.01}, {"member": "F", "note": "The stack was built round an H atom at this site, so a larger passivant may have less room than one that was there as the insulator grew. Bare: In r²SCAN the search found a lower electronic state for charge −1, whose energy is given without a relaxation of its own. Bare: In charge 0 the atoms ended in different forms in HSE06 and r²SCAN, so part of their difference is one of structure.", "HSE06": 6.94, "HISS": 7.09, "r²SCAN": 7.04}, {"member": "H", "note": "Bare: In r²SCAN the search found a lower electronic state for charge −1, whose energy is given without a relaxation of its own. Bare: In charge 0 the atoms ended in different forms in HSE06 and r²SCAN, so part of their difference is one of structure.", "HSE06": 4.23, "HISS": 4.3, "r²SCAN": 4.21}, {"member": "NH₂", "note": "The stack was built round an H atom at this site, so a larger passivant may have less room than one that was there as the insulator grew. Bare: In r²SCAN the search found a lower electronic state for charge −1, whose energy is given without a relaxation of its own. Bare: In charge 0 the atoms ended in different forms in HSE06 and r²SCAN, so part of their difference is one of structure.", "HSE06": 4.97, "HISS": 5.08, "r²SCAN": 4.94}, {"member": "O", "note": "At mid-gap HSE06 has the charge 0 when bare, and −1 with the passivant. The stack was built round an H atom at this site, so a larger passivant may have less room than one that was there as the insulator grew. In HSE06 the passivant isn't only a cap, as it also bonds to other atoms: in charge −1, Si121. Such a charge's energies aren't those of one bond. Bare: In r²SCAN the search found a lower electronic state for charge −1, whose energy is given without a relaxation of its own. Bare: In charge 0 the atoms ended in different forms in HSE06 and r²SCAN, so part of their difference is one of structure.", "HSE06": 5.95, "HISS": 5.81, "r²SCAN": 6.26}, {"member": "OH", "note": "The stack was built round an H atom at this site, so a larger passivant may have less room than one that was there as the insulator grew. Bare: In r²SCAN the search found a lower electronic state for charge −1, whose energy is given without a relaxation of its own. Bare: In charge 0 the atoms ended in different forms in HSE06 and r²SCAN, so part of their difference is one of structure.", "HSE06": 5.86, "HISS": 5.98, "r²SCAN": 5.9}, {"member": "S", "note": "At mid-gap HSE06 has the charge 0 when bare, and −1 with the passivant. The stack was built round an H atom at this site, so a larger passivant may have less room than one that was there as the insulator grew. Bare: In r²SCAN the search found a lower electronic state for charge −1, whose energy is given without a relaxation of its own. Bare: In charge 0 the atoms ended in different forms in HSE06 and r²SCAN, so part of their difference is one of structure.", "HSE06": 4.19, "HISS": 4.05, "r²SCAN": 4.46}, {"member": "SH", "note": "The stack was built round an H atom at this site, so a larger passivant may have less room than one that was there as the insulator grew. Bare: In r²SCAN the search found a lower electronic state for charge −1, whose energy is given without a relaxation of its own. Bare: In charge 0 the atoms ended in different forms in HSE06 and r²SCAN, so part of their difference is one of structure.", "HSE06": 3.99, "HISS": 4.01, "r²SCAN": 4.07}], "agreement": {"margin": 0.05, "all methods": {"on_each_member's_sign": {"agree": 9, "disagree": 0}, "on_each_pair's_order": {"agree": 30, "disagree": 5, "too_close_to_tell": 1}}, "HISS against HSE06": {"on_each_member's_sign": {"agree": 9, "disagree": 0}, "on_each_pair's_order": {"agree": 30, "disagree": 1, "too_close_to_tell": 5}, "mean_difference": 0.0278, "mean_absolute_difference_as_percent_of_the_mean_size": 1.8, "mean_absolute_difference_in_changes_between_members_as_percent_of_their_mean_size": 10.2}, "r²SCAN against HSE06": {"on_each_member's_sign": {"agree": 9, "disagree": 0}, "on_each_pair's_order": {"agree": 32, "disagree": 0, "too_close_to_tell": 4}, "mean_difference": 0.109, "mean_absolute_difference_as_percent_of_the_mean_size": 2.4, "mean_absolute_difference_in_changes_between_members_as_percent_of_their_mean_size": 11.6}}}]}